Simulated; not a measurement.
{"formula": "Ti6RhGa", "space_group": "Amm2", "property": "electric field gradients and quadrupole couplings", "method": {"name": "r²SCAN", "program": "dft", "known_error": "In our tests on 74 crystals, none a known magnet or with a U, 83 quadrupole couplings lay typically 10% from the measured ones, but small ones can be far off, and in four salts with nearly degenerate d orbitals Fe's Mössbauer splittings were mostly 1.6 to 3 times too large."}, "notes": ["The gradients are for atoms at rest. Vzz is the tensor's principal value of largest size. A coupling is the size of eQVzz/h, for the isotope's tabulated quadrupole moment Q (Stone, IAEA, INDC(NDS)-0833, 2021). A site's number counts its element's sites in the structure's order.", "The gradients are those of the magnetic state, whose order, uneven filling of the orbitals or slight distortion can give a site a gradient or an asymmetry that the structure's symmetry forbids. Where it makes a site's atoms differ, the largest is given. An NQR line leaves out the hyperfine field of that order, which would split it.", "The remaining notes are on the crystal's structure and ground state.", "r²SCAN can give a metal moments that are too large, or that the real one lacks, and can choose the wrong order."], "caution": "Some of these results are doubtful; see the notes after them.", "values": {"sites": {"Ti1": {"Vzz_1e21_V_per_m2": -1.42, "asymmetry": 0.79, "isotope": "49Ti", "quadrupole_coupling_size_MHz": 8.51, "highest_NQR_line_MHz": 1.7}, "Ti2": {"Vzz_1e21_V_per_m2": 2.57, "asymmetry": 0.1, "isotope": "49Ti", "quadrupole_coupling_size_MHz": 15.3, "highest_NQR_line_MHz": 3.28}, "Ti3": {"Vzz_1e21_V_per_m2": -1.08, "asymmetry": 0.91, "isotope": "49Ti", "quadrupole_coupling_size_MHz": 6.46, "highest_NQR_line_MHz": 1.26}, "Ti4": {"Vzz_1e21_V_per_m2": 2.61, "asymmetry": 0.43, "isotope": "49Ti", "quadrupole_coupling_size_MHz": 15.6, "highest_NQR_line_MHz": 3.28}, "Rh": {"Vzz_1e21_V_per_m2": 2.33, "asymmetry": 0.1}, "Ga": {"Vzz_1e21_V_per_m2": -1.99, "asymmetry": 0.95, "Vzz_axis": "along a", "isotope": "69Ga", "quadrupole_coupling_size_MHz": 8.25, "highest_NQR_line_MHz": 4.7}}}, "structure": {"cell": {"a": 4.502, "b": 6.265, "c": 9.224}, "sites": [["Ti", "2a", 0, 0, 0], ["Ti", "2b", 0.5, 0, 0.2328], ["Ti", "4d", 0, 0.2403, 0.7357], ["Ti", "4e", 0.5, 0.2243, 0.5064], ["Rh", "2a", 0, 0, 0.4694], ["Ga", "2b", 0.5, 0, 0.7781]], "relaxed_in": "r²SCAN", "starting_structure": "a calculated one from the Alexandria database"}, "ground_state": {"method": "r²SCAN", "program": "dft", "energy_above_hull_meV_per_atom": 78, "magnetic_order": "antiferromagnetic"}, "notes_on_the_results": {"notes": ["By Löwdin's projections, Ga's p orbital along the axis of Vzz holds 1.04 electrons, and the two across it 1.00 each on average. These counts move charge from anions to cations, so they compare only between sites with like neighbours, and to about 0.03 electron. In our tests an imbalance of under 0.2 electron followed the gradient poorly.", "At Ti1, Ti2, Ti3, Ti4 and Rh, a coarser mesh of k-points may change the gradient by up to a quarter, or by 0.04 × 10²¹ V/m² where it is small.", "Where the asymmetry is near 1, Vzz's sign and axis say little."]}, "run_times": {"this_property": ["r²SCAN single point with electric field gradients, 2 runs (16 atoms, spin-polarised): 2.4 min (336 k-points) and 3.1 min (700 k-points) on 16 vCPUs (Intel Xeon).", "r²SCAN single point (16 atoms, 336 k-points, spin-polarised): 60 s on 16 vCPUs (AMD EPYC).", "Together these used 1.7 vCPU-hours."]}}